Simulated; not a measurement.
{"formula": "MgSb4Te7", "space_group": "P-3m1", "property": "spin–orbit splittings at the band edges", "method": {"name": "r²SCAN with spin–orbit coupling", "program": "dft", "known_error": "In our tests on 11 semiconductors with no atom heavier than tellurium, r²SCAN's split-off energies were typically 5% under the measured ones (in Carrier and Wei, arXiv:cond-mat/0403409), while its gaps are usually too narrow, and its spin splittings have had only one test against measurement (Sakano et al., arXiv:1205.3005)."}, "notes": ["The bands, and so the gap, were made self-consistent with spin–orbit coupling, with no atom moved.", "The remaining notes are on the crystal's structure and ground state.", "Without spin–orbit coupling, a narrow gap in r²SCAN+rVV10 of a compound of Sb, Te, Hg or Tl can be too wide as well as too narrow.", "With spin–orbit coupling a gap in r²SCAN+rVV10 is usually too narrow, so it needn't be nearer the real one than the gap without."], "values": {"r²SCAN_gap_without_the_coupling_eV": 0.45, "r²SCAN_gap_with_the_coupling_eV": 0.0}, "structure": {"cell": {"a": 4.283, "c": 24.042}, "sites": [["Mg", "1a", 0, 0, 0], ["Sb", "2d", "1/3", "2/3", 0.1529], ["Sb", "2d", "1/3", "2/3", 0.4178], ["Te", "1b", 0, 0, 0.5], ["Te", "2c", 0, 0, 0.2222], ["Te", "2d", "1/3", "2/3", 0.6527], ["Te", "2d", "1/3", "2/3", 0.9318]], "relaxed_in": "r²SCAN+rVV10", "starting_structure": "a calculated one, made by putting other elements into a structure from the Materials Project or the Crystallography Open Database and relaxing it with the learned potential PET-OMat"}, "ground_state": {"method": "r²SCAN+rVV10", "program": "dft", "energy_above_hull_meV_per_atom": 10, "magnetic_order": "none"}, "notes_on_the_results": {"notes": ["With the coupling any gap is under 0.05 eV in this functional, so there are no band edges to tell of.", "HSE06 with the coupling keeps a gap, of 0.11 eV."]}, "run_times": {"this_property": ["r²SCAN single point, 2 runs (12 atoms): 8 s (27 k-points) and 19 s (144 k-points) on 4 vCPUs (AMD EPYC).", "r²SCAN single point with band energies (12 atoms, 144 k-points, bands at 71 k-points): 14 s on 16 vCPUs (AMD EPYC).", "r²SCAN single point with band energies (12 atoms, 144 k-points, bands at 14 k-points): 18 s on 4 vCPUs (AMD EPYC).", "r²SCAN+SOC single point with band energies (12 atoms, 98 k-points, with a search for the band edges over many further k-points): 28 s on 16 vCPUs (AMD EPYC).", "Together these used 14 vCPU-minutes."]}}